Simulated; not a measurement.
{"formula": "VP2S6", "space_group": "P1", "property": "one free layer's structure and bands, and the energy to peel it off the crystal", "method": {"name": "r²SCAN+rVV10, with HSE06 for the gap that is marked so", "program": "dft", "known_error": "Layers with moments or a Hubbard U are all but untested against measurement, and in our tests of r²SCAN+rVV10 on others its exfoliation energies lay within the wide scatter of measurements for three crystals and 35% under the one measurement for a fourth, the gaps of 11 monolayers were on average a fifth narrower than tunnelling spectra give on a substrate (which itself narrows them), and the ionisation energies of three dichalcogenides were within 0.15 eV of the usual values on a substrate, so that with the narrow gaps their affinities came out 0.4 to 0.6 eV too large, while wide-gap BN's ionisation energy was 1.5 eV too small. Those tests were all without HSE06."}, "notes": ["Here k is in the reciprocal vectors of the layer's cell.", "The layer's values leave out spin–orbit coupling.", "The free layer keeps the order of spins that it has within the crystal, and no other was tried.", "The shortest contact between the crystal's layers is S–S.", "The layer was relaxed with about 14 Å of vacuum between its images, keeping its symmetry, and wasn't tested for distortions or unstable vibrations. Its cell is converged to about 0.3% by its stress, with any steps made between relaxations in fixed cells.", "The space group and the ground state are the bulk crystal's, as are the sizes of the errors in the later notes, though their warnings about the method hold for the layer too.", "The remaining notes are on the crystal's structure and ground state.", "Without a U, the gap in r²SCAN+rVV10 of a compound with moments on an open d shell can be several times too narrow.", "r²SCAN+rVV10 can choose the wrong magnetic order, or give one to a crystal that really has none."], "caution": "Some of these results are doubtful; see the notes after them.", "values": {"exfoliation_energy_meV_per_Å2": 17.0, "exfoliation_energy_meV_per_atom": 57, "exfoliation_energy_from_a_better_stacking_meV_per_Å2": 17.2, "layer_band_gap_eV": 0.62, "layer_gap_is_direct": null, "layer_least_direct_gap_within_one_spin_eV": 0.65, "layer_least_direct_gap_at": "a point near k = (0.35, 0.24)", "layer_band_gap_hse06_eV": 1.47, "layer_ionisation_energy_eV": 6.47, "layer_electron_affinity_eV": 5.85, "layer_magnetic_order": "ferromagnetic", "layer_net_moment_μB_per_formula_unit": 1.0, "layer_thickness_between_outermost_nuclei_Å": 3.17, "layer_strain_when_freed_percent": 0.2, "layer_spacing_in_the_crystal_Å": 6.29, "shortest_contact_between_layers_Å": 3.62}, "structure": {"free_layer": {"layer_group_in_its_standard_setting": "c211", "cell": {"a": 5.903, "b": 5.944, "gamma": 119.77}, "columns": ["element", "x", "y", "height_Å", "moment_within_its_sphere_μB"], "atoms": [["V", 0.011, 0.022, 0.0, 1.09], ["P", 0.3299, 0.6654, -1.076, 0.01], ["P", 0.3355, 0.6654, 1.076, 0.01], ["S", 0.2977, 0.3165, -1.586, -0.04], ["S", 0.0199, 0.6991, -1.584, -0.01], ["S", 0.6841, 0.9746, -1.571, -0.04], ["S", 0.2905, 0.9746, 1.571, -0.04], ["S", 0.6793, 0.6991, 1.584, -0.01], ["S", 0.0188, 0.3165, 1.586, -0.04]], "relaxed_in": "r²SCAN+rVV10"}, "bulk_crystal": {"cell": {"a": 5.891, "b": 5.93, "c": 7.114, "alpha": 66.01, "beta": 66.42, "gamma": 60.23}, "sites": [["V", "1a", 0, 0, 0], ["P", "1a", 0.6257, 0.5886, 0.1708], ["P", "1a", 0.7286, 0.7024, 0.8281], ["S", "1a", 0.0743, 0.3784, 0.7511], ["S", "1a", 0.2483, 0.8756, 0.2486], ["S", "1a", 0.4088, 0.7568, 0.7513], ["S", "1a", 0.6279, 0.2146, 0.2486], ["S", "1a", 0.7944, 0.0403, 0.7505], ["S", "1a", 0.9165, 0.5908, 0.2485]], "relaxed_in": "r²SCAN+rVV10", "starting_structure": "a calculated one from the Alexandria database"}}, "ground_state": {"method": "r²SCAN+rVV10", "program": "dft", "energy_above_hull_meV_per_atom": 35, "magnetic_order": "ferromagnetic", "kind_of_order_is_decided_in_this_method": false}, "notes_on_the_results": {"notes": ["By an estimate from runs of rigid layers, the crystal would gain 0.2 meV/Å² by sliding its layers to another stacking.", "The layer's gap comes out indirect, with its valence top at a point near k = (0.38, 0.16) and its conduction bottom at a point near k = (0.29, 0.36), but by under 0.1 eV, too little for the method to settle.", "In HSE06, by the DFT code, at the same positions and without spin–orbit coupling, the layer's gap is 1.47 eV. The crystal's gap in HSE06 is 1.24 eV.", "The remaining notes are on the crystal's structure and ground state.", "The crystal's relaxation began in space group R3 with 9 atoms in the primitive cell, and didn't keep that symmetry."]}, "run_times": {"this_property": ["r²SCAN+rVV10 single point, 8 runs (36 atoms, spin-polarised): from 43 s (12 k-points, cell with vacuum) to 97 s (72 k-points) on 16 vCPUs (AMD EPYC), summing to 9.9 min.", "r²SCAN+rVV10 single point (9 atoms, 36 k-points, spin-polarised, cell with vacuum): 27 s on 4 vCPUs (AMD EPYC).", "r²SCAN+rVV10 relaxation in a fixed cell, 4 runs (36 atoms, 12 k-points, spin-polarised, cell with vacuum): from 88 s to 1.9 min (both of those: 6 steps) on 16 vCPUs (AMD EPYC), summing to 6.5 min.", "r²SCAN+rVV10 single point with band energies, 3 runs (9 atoms, 36 k-points, spin-polarised, cell with vacuum): from 22 s (bands at 50 k-points) to 41 s (bands at 108 k-points) on 16 vCPUs (AMD EPYC), summing to 89 s.", "HSE06 single point with band energies, 2 runs (9 atoms, spin-polarised): 47 s (12 k-points, bands at 4 k-points, cell with vacuum) and 51 s (48 k-points, bands at 7 k-points) on 16 vCPUs (AMD EPYC).", "Together these used 5.2 vCPU-hours."]}}